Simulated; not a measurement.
{"formula": "Ba3La2Cr2Ti3O15", "space_group": "Cmmm", "property": "refractive index and optical absorption", "method": {"name": "r²SCAN+U by independent particles, moved to HSE06's gap, without excitons, local fields, phonons or spin–orbit coupling", "program": "dft", "known_error": "We have no test on magnets, and in our tests on 54 other crystals with direct gaps over 1.2 eV, it missed the refractive index measured below the gap by 3% on average."}, "notes": ["In a magnet one shift for all transitions is crude, and those within an ion's own shell, which colour many such crystals, are missing. r²SCAN+U misplaces the f levels of La, so the transitions from or to them are unreliable.", "The onsets share the error of HSE06's gap. In our tests on 44 magnetic insulators of 3d metals, HSE06 missed the measured gap, mostly an edge of absorption, by 0.7 eV on average, and was usually too wide.", "The remaining notes are on the crystal's structure and ground state.", "In our tests on oxides, the gap in r²SCAN with a U missed measured ones by 0.5 eV on average, and was about as often too wide as too narrow.", "r²SCAN+U can choose the wrong magnetic order, or give one to a crystal that really has none."], "structure": {"cell": {"a": 5.611, "b": 27.81, "c": 3.951}, "sites": [["Ba", "2a", 0, 0, 0], ["Ba", "4i", 0, 0.3977, 0], ["La", "4i", 0, 0.2029, 0], ["Cr", "4j", 0, 0.2988, 0.5], ["Ti", "2c", 0.5, 0, 0.5], ["Ti", "4j", 0, 0.1025, 0.5], ["O", "2b", 0.5, 0, 0], ["O", "4f", 0.25, 0.25, 0.5], ["O", "4i", 0, 0.1042, 0], ["O", "4i", 0, 0.295, 0], ["O", "8q", 0.2366, 0.1533, 0.5], ["O", "8q", 0.2494, 0.4489, 0.5]], "relaxed_in": "r²SCAN+U (U = 1 eV on Cr and 1.4 eV on Ti)", "starting_structure": "a calculated one from the Materials Project"}, "values": {"refractive_index_at_long_wavelengths": 2.27, "electronic_permittivity": 5.14, "refractive_index_at_589_nm": 2.36, "refractive_index_at_589_nm_by_polarisation": {"along a": 2.36, "along b": 2.38, "along c": 2.33}, "birefringence_at_long_wavelengths": 0.03, "birefringence_at_589_nm": 0.045, "abbe_number": 17, "onset_of_direct_absorption_at_1_per_μm_eV": 2.95, "onset_above_band_gap_eV": 0.07, "onset_of_direct_absorption_at_10_per_μm_eV": 3.64, "direct_absorption_at_589_nm_per_μm": 0, "efficiency_of_an_ideal_solar_cell_0.5_μm_thick_by_direct_absorption_percent": 5.0}, "ground_state": {"method": "r²SCAN+U", "program": "dft", "energy_above_hull_meV_per_atom": 13, "magnetic_order": "antiferromagnetic"}, "notes_on_the_results": {"notes": ["Every transition is moved up by 1.07 eV, which makes the least direct gap 2.89 eV, as in HSE06. That is also its band gap.", "The transition across r²SCAN+U's least direct gap is weak: its Kane energy 2|p|²/m is 0.10 eV, as a mean over polarisations (0.17 along a, 0.13 along b and 0.00 along c). That is summed over the 2 transitions within about 0.03 eV of the lowest. The first transition at that point whose mean Kane energy is 1 eV or more lies 1.06 eV higher.", "Some polarisation reaches 1 per μm at 2.90 eV, and at 3.07 eV all of them do, a spread of 0.17 eV. By axis, it is first reached at 2.90 eV along a, 2.93 eV along b and 3.07 eV along c.", "Up to 10 eV, the mean ε₂, smoothed, has peaks of 1.1 at 3.6 eV, 7.3 at 5.9 eV and 5.4 at 8.6 eV.", "Sunlight (AM1.5G) offers 2.5 mA/cm² above the band gap of 2.88 eV, of which a film 500 nm thick on a mirror, with no reflection at its front, absorbs 2.1. With only the radiative loss of a perfect absorber with that gap, a film's efficiency would be 5.0%."]}, "run_times": {"this_property": ["HSE06 single point with band energies (50 atoms, 15 k-points, bands at 5 k-points, spin-polarised): 93 s on 32 vCPUs (AMD EPYC).", "r²SCAN+U single point with independent-particle optics, 2 runs (50 atoms, 60 k-points, spin-polarised): 97 s (1 k-point for the optics, 196 empty bands) and 64 min (266 empty bands) on 16 vCPUs (AMD EPYC).", "Together these used 18 vCPU-hours."]}}